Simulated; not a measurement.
{"formula": "NiSO4·H2O", "space_group": "C2/c", "property": "relaxed structure and ground state", "method": {"name": "AM05", "program": "VASP 6.6.1", "in_general": "The crystal is relaxed with density functional theory in VASP, a plane-wave PAW code, using AM05, a GGA functional, with spin. DFT starts from a learned potential's guess (PET-MAD or PET-OMat) where that lies near the starting structure, and from the starting structure too where the guess goes far. A few collinear magnetic orders are tried wherever a moment survives, and the relaxation keeps the starting symmetry unless such an order lowers it. All this is at 0 K, for perfectly ordered crystals, without zero-point energy, spin–orbit coupling, a Hubbard U or long-range dispersion forces. VASP gives the energies, forces and stresses, and our own optimiser moves the atoms and the cell, with the stress corrected for the finite cutoff."}, "caution": "Some of these results are doubtful; see the notes after them.", "structure": {"cell": {"a": 6.659, "b": 7.772, "c": 7.409, "beta": 116.28}, "sites": [["Ni", "4c", 0.25, 0.25, 0], ["H", "8f", 0.0926, 0.0512, 0.7046], ["S", "4e", 0, 0.4159, 0.25], ["O", "4e", 0, 0.8725, 0.25], ["O", "8f", 0.0154, 0.3083, 0.0926], ["O", "8f", 0.2053, 0.4723, 0.8402]], "relaxed_in": "AM05", "starting_structure": "a measured one from the Crystallography Open Database", "before_relaxation": {"space_group": "C2/c", "cell": {"a": 6.804, "b": 7.618, "c": 7.399, "beta": 117.01}, "sites": [["Ni", "4c", 0.25, 0.25, 0], ["H", "8f", 0.065, 0.055, 0.706], ["S", "4e", 0, 0.4076, 0.25], ["O", "4e", 0, 0.8806, 0.25], ["O", "8f", 0.0178, 0.2977, 0.0953], ["O", "8f", 0.1995, 0.4789, 0.8445]]}}, "values": {"volume_Å3_per_atom": 9.55, "density_g_per_cm3": 3.34, "band_gap_eV": 1.23, "least_direct_gap_eV": 1.23, "magnetic_order": "antiferromagnetic", "net_spin_moment_μB_per_formula_unit": 0.0, "largest_atomic_spin_moment_μB": 1.56}, "measured": ["Measured at 113 K: a = 6.804 Å, b = 7.618 Å, c = 7.399 Å and β = 117.01° (Talla et al., American Mineralogist 105, 1472, 2020; COD 9017870). The relaxed volume is 0.6% larger. In the measured cell, the relaxed fractional coordinates put every atom but H within 0.09 Å of its measured place, and every H within 0.20 Å. A measured place of H is often rough, above all where it was found with X-rays, which hardly see H and put it too near the atom that it is bonded to."], "notes_on_the_results": {"notes": ["Relaxed NiSO₄·H₂O: space group C2/c, 18 atoms in the primitive cell, 9.55 Å³ per atom, 3.34 g/cm³", "Neighbours: Ni has 6 O (2 at 2.02, 2 at 2.04 and 2 at 2.09 Å) [NiO₆ octahedron, angles 86 to 94°]. H has 1 O at 1.01 Å, and faces 1 O at 1.64 Å (O–H···O 164°). S has 4 O (2 at 1.48 and 2 at 1.50 Å). O1 has 2 H at 1.01 Å (108° apart) and 2 Ni at 2.09 Å (Ni–O–Ni 126°). O2 has 1 S at 1.48 Å and 1 Ni at 2.02 Å (S–O–Ni 137°). O3 has 1 S at 1.50 Å and 1 Ni at 2.04 Å (S–O–Ni 128°). The shortest Ni–Ni distance is 3.73 Å.", "DFT ends in this structure both from the starting structure and from a learned potential's guess.", "Elemental S couldn't be calculated in AM05, so there is no formation energy.", "Elemental O couldn't be calculated in AM05, so there is no formation energy.", "Magnetism: antiferromagnetic, with no net moment. Spins are opposed in all of the Ni–Ni pairs at 3.73 Å and in half at 5.12 Å. The spins form alternating (111) layers, 3.3 Å apart. The moments within atomic spheres, whose radii are about 0.4 of each atom's shortest bond and so grow with it, are Ni ±1.56, O2 ±0.04, O3 ±0.04 μB.", "This is the lowest state found from ten collinear starts. On the structure relaxed from parallel spins, rougher runs with fewer k-points give the states these energies in meV per Ni, by the share of Ni–Ni pairs that are opposed: this order (all at 3.72 Å and half at 5.12 Å), −8.4; all at 3.72 Å and all at 5.12 Å, −6.3; all at 3.72 Å and none at 5.12 Å, −5.9; half at 3.72 Å and all at 5.12 Å, −5.4; parallel, 0. With each relaxed and with the full k-points, this state lies 10.2 meV per Ni below parallel spins. The list leaves out further states, from −3.4 up.", "This order shifts atoms by up to 0.02 Å, which is averaged out in the structure above.", "Band gap (AM05): 1.23 eV, direct. That is in the zone of the magnetic cell, which is twice as large as the crystal's primitive cell and folds its bands."]}, "run_times": {"this_calculation": ["VASP, AM05 single point, 19 runs: from 24 s (18 atoms, 32 k-points, spin-polarised, light settings) to 7.6 min (36 atoms, 64 k-points, spin-polarised) on 32 vCPUs, summing to 30 min.", "The learned potential PET-OMat, finite-difference Hessian to precondition DFT's relaxation, 4 runs: from 10 s (18 atoms) to 13 s (36 atoms) on 4 vCPUs (AMD EPYC), summing to 47 s.", "VASP, AM05 relaxation, 4 runs (spin-polarised): from 1.8 min (18 atoms, 32 k-points, 3 steps) to 11 min (36 atoms, 24 k-points, 3 steps) on 32 vCPUs, summing to 22 min.", "VASP, AM05 single point with band energies (36 atoms, 64 k-points, bands at 192 k-points, spin-polarised): 32 min on 32 vCPUs (Intel Xeon).", "Together these used 45 vCPU-hours."]}}